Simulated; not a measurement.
{"formula": "FeSn(BO3)2", "space_group": "P-1", "property": "refractive index and optical absorption", "method": {"name": "r²SCAN+U by independent particles, moved to HSE06's gap, without excitons, local fields, phonons or spin–orbit coupling", "program": "dft", "known_error": "We have no test on magnets, and in our tests on 54 other crystals with direct gaps over 1.2 eV, it missed the refractive index measured below the gap by 3% on average."}, "notes": ["In a magnet one shift for all transitions is crude, and those within an ion's own shell, which colour many such crystals, are missing.", "The onsets share the error of HSE06's gap. In our tests on 44 magnetic insulators of 3d metals, HSE06 missed the measured gap, mostly an edge of absorption, by 0.7 eV on average, and was usually too wide.", "The remaining notes are on the crystal's structure and ground state.", "The crystal's structure is within 0.1 Å of space group R-3.", "In our tests on oxides, the gap in r²SCAN with a U missed measured ones by 0.5 eV on average, and was about as often too wide as too narrow.", "r²SCAN+U can choose the wrong magnetic order, or give one to a crystal that really has none.", "With a U, an order of the d orbitals can distort a crystal far more than it really does."], "values": {"refractive_index_at_long_wavelengths": 1.84, "electronic_permittivity": 3.37, "refractive_index_at_589_nm": 1.86, "refractive_index_at_589_nm_by_polarisation": {"perpendicular to the ab plane": 1.8, "at 28° from b": 1.89, "along a": 1.9}, "birefringence_at_long_wavelengths": 0.09, "birefringence_at_589_nm": 0.095, "abbe_number": 43, "onset_of_direct_absorption_at_1_per_μm_eV": 4.45, "onset_above_band_gap_eV": 1.43, "onset_of_direct_absorption_at_10_per_μm_eV": 5.77, "direct_absorption_at_589_nm_per_μm": 0, "efficiency_of_an_ideal_solar_cell_0.5_μm_thick_by_direct_absorption_percent": 0.4}, "structure": {"cell": {"a": 4.731, "b": 4.749, "c": 5.739, "alpha": 90.47, "beta": 113.99, "gamma": 119.7}, "sites": [["Fe", "1a", 0, 0, 0], ["Sn", "1g", 0, 0.5, 0.5], ["B", "2i", 0.4921, 0.2462, 0.7396], ["O", "2i", 0.2072, 0.9544, 0.742], ["O", "2i", 0.2133, 0.7464, 0.2599], ["O", "2i", 0.4835, 0.5314, 0.7401]], "relaxed_in": "r²SCAN+U (U = 2.5 eV on Fe)", "starting_structure": "a calculated one, made by putting other elements into a structure from the Materials Project or the Crystallography Open Database and relaxing it with the learned potential PET-OMat"}, "ground_state": {"method": "r²SCAN+U", "program": "dft", "energy_above_hull_meV_per_atom": 0, "magnetic_order": "antiferromagnetic"}, "notes_on_the_results": {"notes": ["Every transition is moved up by 0.56 eV, which makes the least direct gap 3.03 eV, as in HSE06. That is also its band gap.", "The transition across r²SCAN+U's least direct gap is forbidden or nearly so: its Kane energy 2|p|²/m is under 0.01 eV. The first transition at that point whose mean Kane energy is 1 eV or more lies 2.20 eV higher.", "Direct absorption that is under 1 per μm, but can still matter in a thick piece, begins at the least direct gap of 3.03 eV.", "Some polarisation reaches 1 per μm at 3.89 eV, and at 5.05 eV all of them do, a spread of 1.17 eV. The first polarisation lies at 62° from a and the last at 44° from c, 73° apart. In between, the strongest absorption falls back to 0.61 per μm, at 4.32 eV.", "Sunlight (AM1.5G) offers 1.7 mA/cm² above the band gap of 3.02 eV, of which a film 500 nm thick on a mirror, with no reflection at its front, absorbs 0.1. With only the radiative loss of a perfect absorber with that gap, a film's efficiency would be 0.4%.", "The remaining notes are on the crystal's structure and ground state.", "The crystal's relaxation began in space group R-3 with 10 atoms in the primitive cell, and didn't keep that symmetry."]}, "run_times": {"this_property": ["HSE06 single point with band energies (20 atoms, 48 k-points, bands at 4 k-points, spin-polarised): 92 s on 16 vCPUs (AMD EPYC).", "r²SCAN+U single point with independent-particle optics, 2 runs (20 atoms, 216 k-points, spin-polarised): 87 s (1 k-point for the optics, 37 empty bands) and 21 min (59 empty bands) on 16 vCPUs (AMD EPYC).", "Together these used 6.3 vCPU-hours."]}}